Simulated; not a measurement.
{"formula": "WH", "space_group": "P6_3/mmc", "property": "relaxed structure and formation energy", "method": {"name": "r²SCAN", "program": "dft", "known_error": "On compounds other than oxides and halides in our tests, it missed measured formation enthalpies by 0.06 eV per atom and volumes by 1.6% on average. Its competing phases and elements may have used any of our builds. Put on one zero, their energies agreed within 0.13 meV per atom in nine of ten, but about one magnetic run in fifty ended in another state."}, "notes": ["A learned potential took the relaxation's first steps, and DFT finished it. No distortion of lower symmetry was looked for, except any that an order of spins or orbitals brings, so the crystal may be unstable against one.", "The values with spin–orbit coupling rest on a further run, with no atom moved. All the others leave it out.", "The hull is built from a list of measured and predicted phases of these elements, in the same method. Most of those were relaxed by a learned potential and then loosely by DFT, which in a few left the potential's cell as it was.", "In our tests the cohesive energies of 22 transition metals missed by 0.4 eV per atom on average, and a compound carries its elements' errors in proportion.", "The states at the Fermi level are averaged over about 0.1 eV.", "The formation energy leaves out zero-point energy, which matters with so much hydrogen.", "The formation energy is relative to bcc W and H₂ molecules.", "Our list of phases has no other structure of this formula, so none was compared.", "The relaxed crystal is itself among the listed phases, one from the Materials Project."], "structure": {"cell": {"a": 2.927, "c": 4.734}, "sites": [["W", "2c", "1/3", "2/3", 0.25], ["H", "2a", 0, 0, 0]], "relaxed_in": "r²SCAN", "before_relaxation": {"source": "a calculated one from the Open Quantum Materials Database", "space_group": "P6_3/mmc", "cell": {"a": 2.943, "c": 4.75}, "sites": [["W", "2c", "1/3", "2/3", 0.25], ["H", "2a", 0, 0, 0]]}}, "values": {"formation_energy_eV_per_atom": 0.191, "energy_above_hull_meV_per_atom": 191, "cohesive_energy_eV_per_atom": 4.96, "band_gap_eV": 0.0, "states_at_fermi_level_per_eV_per_atom": 0.29, "unenhanced_sommerfeld_coefficient_mJ_per_K2_per_mol_of_atoms": 0.69, "density_g_per_cm3": 17.48, "volume_Å3_per_atom": 8.78, "magnetic_order": "none", "formation_energy_with_spin_orbit_eV_per_atom": 0.198, "band_gap_with_spin_orbit_eV": 0.0, "states_at_fermi_level_with_spin_orbit_per_eV_per_atom": 0.26, "dimensions_of_bonding": 3, "is_polar": false, "nearest_neighbours_Å": {"W–H": 2.06}, "neighbours": {"W": "6 H at 2.06 Å and 12 W (6 at 2.91 and 6 at 2.93 Å) [distorted WH₆ trigonal prism]", "H": "6 W at 2.06 Å"}, "lowest_mixture_of_other_formulas": [{"formula": "H2", "share_of_atoms": 0.5}, {"formula": "W", "share_of_atoms": 0.5}], "energy_above_that_mixture_meV_per_atom": 191}, "notes_on_the_results": {"notes": ["Through its 6 H, W shares edges with 12 W, and corners with 6 W (W–H–W 180°).", "No lower state came from starting with parallel spins."]}, "run_times": {"relaxation_and_ground_state": ["r²SCAN single point, 4 runs (4 atoms): from 4 s (1,152 k-points, light settings) to 5 s (1,152 k-points, spin-polarised, light settings) on 4 vCPUs (AMD EPYC), summing to 19 s.", "r²SCAN relaxation (4 atoms, 1,352 k-points, 5 steps): 6 s on 4 vCPUs (AMD EPYC).", "r²SCAN relaxation (4 atoms, 7,406 k-points, 7 steps): 8 s on 16 vCPUs (AMD EPYC).", "r²SCAN single point with band energies (4 atoms, 1,521 k-points, bands at 424 k-points): 7 s on 4 vCPUs (AMD EPYC).", "r²SCAN single point with density of states (4 atoms, 4,800 k-points): 10 s on 4 vCPUs (AMD EPYC).", "r²SCAN+SOC single point with density of states (4 atoms, 4,800 k-points): 9 s on 16 vCPUs (AMD EPYC).", "Together these used 7.3 vCPU-minutes."]}}